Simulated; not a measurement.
{"formula": "KDyP4O12", "space_group": "C2/c", "property": "electronic permittivity and Born charges", "method": {"name": "HSE06 perturbation theory, with the ions held, on the structure from r²SCAN", "program": "our DFT code", "known_error": "In our tests of HSE06 on 19 crystals without moments, the electronic permittivity was typically 2% from the measured one, and at worst 35% too low, but no tested crystal had 4f in the core."}, "notes": ["The indices and the reflectance, at normal incidence, hold well below the gap and above the vibrations, and the polarisability is by Clausius and Mossotti's relation. A single permittivity is a mean over directions, and the single index and the reflectance follow from the mean electronic permittivity. The principal indices are listed lowest first, and the birefringence is their spread.", "Tensors have x along a and y in the plane of a and b, and a Born tensor is that of the atom at its site's listed position, with a row for each direction of the field. An element's sites are numbered in the structure's order.", "The structure's stability wasn't tested in HSE06.", "The remaining notes are on the crystal's structure and ground state.", "Dy is calculated as trivalent, with its 4f electrons held in the core, so their moment and levels are left out. Its PAW file is pslibrary's, regenerated with an added f projector that was set by agreement with VASP.", "The gap in r²SCAN is usually too narrow, but the 4f levels that are left out, above all Pr's and Tb's, can really lie inside a wide gap, and make the real one narrower still."], "structure": {"cell": {"a": 7.808, "b": 12.318, "c": 10.427, "beta": 111.04}, "sites": [["K", "4e", 0, 0.1838, 0.25], ["Dy", "4e", 0, 0.8808, 0.25], ["P", "8f", 0.0427, 0.3283, 0.9976], ["P", "8f", 0.2193, 0.4767, 0.4396], ["O", "8f", 0.0567, 0.2418, 0.601], ["O", "8f", 0.068, 0.4288, 0.9105], ["O", "8f", 0.0982, 0.3707, 0.4324], ["O", "8f", 0.1455, 0.0107, 0.4177], ["O", "8f", 0.2132, 0.3, 0.1146], ["O", "8f", 0.2195, 0.0284, 0.6789]], "relaxed_in": "r²SCAN", "starting_structure": "a measured one from the Crystallography Open Database"}, "values": {"electronic_permittivity": 2.54, "refractive_index": 1.59, "principal_refractive_indices": [1.59, 1.591, 1.598], "birefringence": 0.008, "reflectance_below_the_gap": 0.052, "electronic_polarisability_Å3_per_formula_unit": 18.9, "electronic_permittivity_tensor": [[2.55, 0, -0.01], [0, 2.53, 0], [-0.01, 0, 2.53]], "born_charges_e": [{"site": "K", "mean": 1.25, "tensor": [[1.19, 0, 0.01], [0, 1.34, 0], [-0.03, 0, 1.23]]}, {"site": "Dy", "mean": 4.1, "tensor": [[4.1, 0, 0.34], [0, 3.74, 0], [-0.15, 0, 4.46]]}, {"site": "P1", "mean": 3.61, "tensor": [[3.68, -0.1, -0.26], [-0.28, 3.94, 0.27], [0.32, 0.22, 3.21]]}, {"site": "P2", "mean": 3.61, "tensor": [[3.9, 0.31, -0.11], [-0.24, 3.56, 0.36], [-0.28, 0.16, 3.38]]}, {"site": "O1", "mean": -1.65, "tensor": [[-1.24, -0.04, 0.02], [-0.03, -2.0, 0.92], [-0.05, 0.77, -1.71]]}, {"site": "O2", "mean": -1.68, "tensor": [[-1.58, -0.89, 0.16], [-0.94, -2.36, 0.37], [0.09, 0.32, -1.09]]}, {"site": "O3", "mean": -1.8, "tensor": [[-2.4, -1.1, 0.45], [-1.04, -1.95, 0.15], [0.3, 0.12, -1.05]]}, {"site": "O4", "mean": -1.61, "tensor": [[-1.32, -0.18, -0.55], [-0.08, -1.36, -0.43], [-0.32, -0.39, -2.16]]}, {"site": "O5", "mean": -1.58, "tensor": [[-1.73, 0.01, -0.59], [0.12, -1.25, 0.07], [-0.65, -0.08, -1.74]]}, {"site": "O6", "mean": -1.59, "tensor": [[-1.94, 0.24, 0.72], [0.32, -1.12, -0.24], [0.66, -0.2, -1.7]]}]}, "ground_state": {"method": "r²SCAN", "program": "our DFT code", "energy_above_hull_meV_per_atom": 0, "magnetic_order_without_4f_moments": "none"}, "run_times": {"this_property": ["Our DFT code, HSE06 single point (36 atoms, 9 k-points): 2.2 min on 16 vCPUs (Intel Xeon).", "Our DFT code, HSE06 DFPT permittivity and Born charges with their ground state (36 atoms, 9 k-points): 8.7 min on 16 vCPUs (Intel Xeon).", "Together these used 2.9 vCPU-hours."]}}